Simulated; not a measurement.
{"formula": "VFeRhGa", "space_group": "F-43m", "property": "magnetic moments under pressure", "method": {"name": "r²SCAN, from cells of slightly less and more volume with the shape and atoms relaxed, at 0 K", "program": "dft", "known_error": "In our tests of r²SCAN on three strongly magnetic metals, the net moment's fall with pressure was within 12% of the measured one in two of them, but three times too small in YFe₂, and in 29 crystals whose d ln m/d ln V was 1 or more, another meta-GGA found no magnetic order in half, and typically differed by a factor of two in the rest."}, "notes": ["The remaining notes are on the crystal's structure and ground state.", "r²SCAN puts the magnetic metals Cr, Fe and Co too low in energy beside many of their compounds, so one that has been made can seem unstable, most of all where that element is among its competing phases.", "r²SCAN can give a metal moments that are too large, or that the real one lacks, and can choose the wrong order."], "caution": "The crystal's structure or ground state is in some doubt; see the notes after the results.", "structure": {"cell": {"a": 5.92}, "sites": [["V", "4a", 0, 0, 0], ["Fe", "4c", 0.25, 0.25, 0.25], ["Rh", "4d", 0.75, 0.75, 0.75], ["Ga", "4b", 0.5, 0.5, 0.5]], "relaxed_in": "r²SCAN", "starting_structure": "a calculated one from the Open Quantum Materials Database"}, "values": {"log_moment_slope_with_log_volume": 1.78, "hydrostatic_bulk_modulus_GPa": 195}, "ground_state": {"method": "r²SCAN", "program": "dft", "energy_above_hull_meV_per_atom": 51, "magnetic_order": "antiferromagnetic"}, "notes_on_the_results": {"notes": ["With 2% less and more volume (steps of 0.02 in ln V), and the shape and atoms relaxed, in the same magnetic order, the pressure changes by +4.08 and −3.72 GPa, which is a bulk modulus of 195 GPa.", "The integral of the spin density's size, which is 0.75 μB per atom, changes by −3.63% when squeezed and by +3.47% when stretched, so d ln m/d ln V is 1.78.", "The remaining notes are on the crystal's structure and ground state.", "In its magnetic order, a distortion strains the crystal by up to 1.5%, which is averaged out in the structure that is given."]}, "run_times": {"this_property": ["r²SCAN relaxation in a fixed cell, 7 runs (16 atoms, 432 k-points, spin-polarised, 1 step): 21 to 43 s each on 16 vCPUs (Intel Xeon), summing to 3.7 min."]}}